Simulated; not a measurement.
{"material": "5 layers of MoS₂, stacked as AbA CaC AcA CaC AbA", "series": ["5 layers of MoS₂: the stacking changes"], "method": "Plane-wave PAW DFT in VASP, with static nuclei and a dipole correction, for a free-standing stack. It's relaxed in r²SCAN+rVV10 at 380 eV and 12×12 k-points, and again in each of rev-vdW-DF2, optB86b-vdW and LDA, on that method's own lattice. The lattice is the lone layer's. HSE06-D3(BJ) gives single points on the r²SCAN+rVV10 structures, at 350 eV and 6×6 k-points. Levels are generalised Kohn–Sham ones, on the mesh and the lines of symmetry, or for HSE06 on its mesh and at the main method's edges and valleys. Spin–orbit coupling is left out unless it's named, and starts with spin were tried in r²SCAN+rVV10. Each layer's type of structure is assumed, and it may never have been made in that form. The stacking is chosen, and keeps its threefold symmetry. It needn't be the lowest. The FFT grids are set by hand, so that compared runs share them, and VASP warns wherever one is under its accurate size.", "definitions": "A stacking's letters are its planes' sites from the bottom, with capitals for the anions and a space between layers. Two layers are parallel if the sites run the same way from the first plane of each to its second. The binding energy is against the layers alone on the same lattice, per area of one interface, and a spacing is between the facing planes of atoms. The potential's step is the electrostatic potential in the vacuum above less that below, and so is positive where the dipole points up. An electron's vacuum level is that much higher below than above. The polarisation is the dipole per area, which is ε₀ times the step. The moved electrons are those that cross the middle of a gap as the layers are put together.", "known_errors": ["Against measurements, r²SCAN+rVV10's mean absolute error, as a share of their mean, is 16% for the steps of BN's and four dichalcogenides' parallel stacks of 2 to 6 layers (chiefly Wang et al., arXiv:2108.07659, and Cao et al., arXiv:2407.20303; 14 values, mostly too low; 18% in changes between like cases, with 13 of 16 the right way; mark met); 0.3% for hexagonal layers' lattice constants, against their bulk crystals' (11 values, mostly too high; 2.2% in changes between like cases, with 53 of 53 the right way; mark met); 1.6% for the distances between layers' middles, against their bulk crystals' (13 values, mostly too high; 3.4% in changes between like cases, with 67 of 67 the right way; mark met). The marks are our own, and were set beforehand.", "r²SCAN+rVV10's steps are 10% off measured ones in bilayers and 20% in thicker stacks, for BN and dichalcogenides. It puts MoS₂'s above those of WS₂, MoSe₂ and WSe₂, where the one study of all four puts it lowest.", "The LDA has no long-range dispersion. Its binding energies in an early sample of bilayers differ from r²SCAN+rVV10's by 34% (144 cases, mostly below, and 50% at worst).", "Band edges and gaps weren't checked against measurements. These methods' gaps, HSE06's included, are usually under a free layer's quasiparticle gap."], "layers": [{"layer": "MoS₂", "structure": "trigonal prismatic (H)", "r²SCAN+rVV10": {"own_lattice_constant_A": 3.171, "strain_percent": 0.0, "size_of_its_own_step_V": 0.0}}], "each_layer_against_the_one_below": ["parallel", "antiparallel", "antiparallel", "parallel"], "lattice_constant_A": {"r²SCAN+rVV10": 3.171, "rev-vdW-DF2": 3.163, "optB86b-vdW": 3.161, "LDA": 3.12}, "binding_energy_meV_per_A2": {"r²SCAN+rVV10": 22.24, "LDA": 12.72}, "spacings_from_the_bottom_A": {"r²SCAN+rVV10": [3.098, 3.109, 3.109, 3.098], "rev-vdW-DF2": [3.019, 3.041, 3.041, 3.019], "optB86b-vdW": [3.039, 3.059, 3.059, 3.039], "LDA": [2.896, 2.929, 2.929, 2.896]}, "potential's_step_mV": {"r²SCAN+rVV10": 0.0, "rev-vdW-DF2": 0.0, "optB86b-vdW": 0.0, "LDA": 0.0, "HSE06-D3(BJ)": 0.0}, "methods_agree_on_its_sign": "too small to tell", "polarisation_pC_per_m": {"r²SCAN+rVV10": 0.0, "rev-vdW-DF2": 0.0, "optB86b-vdW": 0.0, "LDA": 0.0, "HSE06-D3(BJ)": 0.0}, "rise_of_the_mean_potential_at_the_atoms_from_each_layer_to_the_next_mV": {"r²SCAN+rVV10": [62.0, 0.0, 0.0, -62.0], "rev-vdW-DF2": [69.9, -0.2, 0.2, -69.9], "rev-vdW-DF2 with spin–orbit coupling": [69.7, -0.2, 0.2, -69.7], "optB86b-vdW": [65.0, -0.1, 0.1, -65.0], "LDA": [93.6, -0.6, 0.6, -93.6], "HSE06": [56.5, -0.1, 0.1, -56.5]}, "electrons_moved_up_across_each_gap_1e12_per_cm2": {"r²SCAN+rVV10": [-1.79, 0.03, -0.03, 1.79]}, "gap_eV": {"r²SCAN+rVV10": 1.109, "rev-vdW-DF2": 0.94, "rev-vdW-DF2 with spin–orbit coupling": 0.93, "optB86b-vdW": 0.974, "LDA": 0.807, "HSE06": 1.542}, "valence_and_conduction_edges_against_the_vacuum_above_eV": {"r²SCAN+rVV10": [-5.577, -4.468], "rev-vdW-DF2": [-5.598, -4.658], "rev-vdW-DF2 with spin–orbit coupling": [-5.595, -4.665], "optB86b-vdW": [-5.568, -4.593], "LDA": [-5.512, -4.705], "HSE06": [-5.811, -4.269]}, "their_places": {"r²SCAN+rVV10": ["Γ, with 8%, 26%, 33%, 26% and 8% on the layers from the bottom", "0.53 of the way from Γ to K, with 5%, 25%, 39%, 25% and 5% on the layers from the bottom"], "rev-vdW-DF2 with spin–orbit coupling": ["Γ, with 8%, 26%, 32%, 26% and 8% on the layers from the bottom", "0.53 of the way from Γ to K, with 6%, 27%, 33%, 27% and 6% on the layers from the bottom"], "HSE06": ["Γ, with 7%, 26%, 34%, 26% and 7% on the layers from the bottom", "K, with 0%, 33%, 33%, 33% and 0% on the layers from the bottom"]}, "r²SCAN+rVV10_structure": {"cell_A": [[2.7463, -1.5856, 0.0], [2.7463, 1.5856, 0.0], [0.0, 0.0, 43.0]], "fractional_positions": {"S": "0.0000 0.0000 0.1744; 0.0000 0.0000 0.2469; 0.6667 0.6667 0.3190; 0.6667 0.6667 0.3914; 0.0000 0.0000 0.4637; 0.0000 0.0000 0.5363; 0.6667 0.6667 0.6086; 0.6667 0.6667 0.6810; 0.0000 0.0000 0.7531; 0.0000 0.0000 0.8256", "Mo": "0.3333 0.3333 0.2107; 0.0000 0.0000 0.3552; 0.6667 0.6667 0.5000; 0.0000 0.0000 0.6448; 0.3333 0.3333 0.7893"}}, "run_times": ["r²SCAN+rVV10 relaxation in VASP, 3 runs (3 atoms): 91 to 119 s each on 8 vCPUs (AMD EPYC).", "r²SCAN+rVV10 relaxation in VASP (15 atoms): 499 s on 16 vCPUs (AMD EPYC).", "r²SCAN+rVV10 single point and bands in VASP (15 atoms): 413 s on 32 vCPUs (Intel Xeon).", "rev-vdW-DF2 relaxation in VASP, 3 runs (3 to 15 atoms): 71 to 850 s each on 8 vCPUs (AMD EPYC).", "rev-vdW-DF2 single point and bands in VASP (15 atoms): 324 s on 16 vCPUs (AMD EPYC).", "rev-vdW-DF2 single point and bands with spin–orbit coupling in VASP (15 atoms): 1,221 s on 32 vCPUs (AMD EPYC).", "optB86b-vdW relaxation in VASP, 3 runs (3 to 15 atoms): 59 to 793 s each on 8 vCPUs (AMD EPYC).", "optB86b-vdW single point and bands in VASP (15 atoms): 241 s on 16 vCPUs (Intel Xeon).", "LDA relaxation in VASP, 3 runs (3 to 15 atoms): 29 to 1,063 s each on 8 vCPUs (AMD EPYC).", "LDA single point and bands in VASP (15 atoms): 265 s on 16 vCPUs (AMD EPYC).", "r²SCAN+rVV10 single points with spin in VASP (15 atoms): 923 s on 16 vCPUs (AMD EPYC).", "r²SCAN+rVV10 single points of the layers, together and alone, in VASP (15 atoms): 480 s on 16 vCPUs (AMD EPYC).", "HSE06-D3(BJ) single point in VASP (15 atoms): 1,579 s on 32 vCPUs (AMD EPYC)."]}